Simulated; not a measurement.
{"series": "recombinative desorption, as the crystal changes (reaction: CH₃* + H* → CH₄(g); face: (110); cover of the other sites: none; site: two bonded surface atoms)", "what_changes": "the crystal", "about": "These values are gathered from the members' own records, and the series may have further members that aren't given here. A pair of members is compared in the methods that have both. The methods disagree on it if two put it in opposite orders, each by more than any stated margin, and it's otherwise too close to tell if one is within that margin. Signs are counted likewise. A percentage is null where the mean size is within the margin. Agreement between methods doesn't show that they're right.", "quantities": [{"quantity": "the barrier from the lowest earlier minimum on the surface to the saddle, in eV", "methods_and_checks": ["Plane-wave PAW DFT on slabs in the DFT code, with no zero-point terms. A learned potential proposed the structures, r²SCAN+rVV10 converged them, and any other method is a single point on those. This sort of step missed our check against measurements. Against 6 measured barriers to the desorption of H₂ from Si, Ge and diamond, and of HCl and HBr from Ge, with zero-point terms added and the lowest of our mechanisms for each, r²SCAN+rVV10 was off by 0.33 eV on average (15% of their mean size), and too high in 4. On the same structures the error was 0.34 eV (15%) in HSE06-D3(BJ), 0.43 eV (19%) in rev-vdW-DF2, 0.49 eV (21%) in RPBE. Of 8 differences over 0.3 eV between those cases, r²SCAN+rVV10 had the right sign in 8, and was off by 0.63 eV (39%) on average. Most of the references rest on desorption peaks with an assumed prefactor, and are uncertain by about 15%. The largest misses, on diamond, are each for one mechanism. RPBE has no dispersion term, so can put a state that dispersion binds, as it does a large adsorbed molecule, far too high. The methods' agreement is therefore also counted without it."], "members": [{"member": "AlSb, at two bonded surface atoms (Al–CH₃ and Sb–H)", "r²SCAN+rVV10": 1.21, "HSE06-D3(BJ)": 1.31, "rev-vdW-DF2": 1.14, "RPBE": 1.17, "ωB97M-V": 1.53}, {"member": "Al₀.₅Ga₀.₅As, at two bonded surface atoms (Ga–CH₃ and As–H)", "note": "Its own record lists a doubt.", "r²SCAN+rVV10": 1.54, "HSE06-D3(BJ)": 1.61, "rev-vdW-DF2": 1.44, "RPBE": 1.47, "ωB97M-V": 1.81}, {"member": "GaAs, at two bonded surface atoms (Ga–CH₃ and As–H)", "note": "Its own record lists a doubt.", "r²SCAN+rVV10": 1.54, "HSE06-D3(BJ)": 1.62, "rev-vdW-DF2": 1.45, "RPBE": 1.48, "ωB97M-V": 1.81}, {"member": "GaSb, at two bonded surface atoms (Ga–CH₃ and Sb–H)", "r²SCAN+rVV10": 1.34, "HSE06-D3(BJ)": 1.43, "rev-vdW-DF2": 1.25, "RPBE": 1.29, "ωB97M-V": 1.63}, {"member": "InAs, at two bonded surface atoms (In–CH₃ and As–H)", "r²SCAN+rVV10": 1.5, "HSE06-D3(BJ)": 1.6, "rev-vdW-DF2": 1.42, "RPBE": 1.46, "ωB97M-V": 1.8}, {"member": "InP, at two bonded surface atoms (In–CH₃ and P–H)", "note": "Its own record lists a doubt.", "r²SCAN+rVV10": 1.76, "HSE06-D3(BJ)": 1.86, "rev-vdW-DF2": 1.71, "RPBE": 1.75, "ωB97M-V": 2.06}, {"member": "InSb, at two bonded surface atoms (In–CH₃ and Sb–H)", "r²SCAN+rVV10": 1.31, "HSE06-D3(BJ)": 1.42, "rev-vdW-DF2": 1.23, "RPBE": 1.27, "ωB97M-V": 1.64}, {"member": "In₀.₅Ga₀.₅As, at two bonded surface atoms (Ga–CH₃ and As–H)", "note": "Its own record lists a doubt.", "r²SCAN+rVV10": 1.49, "HSE06-D3(BJ)": 1.57, "rev-vdW-DF2": 1.4, "RPBE": 1.42, "ωB97M-V": 1.77}, {"member": "In₀.₅Ga₀.₅P, at two bonded surface atoms (Ga–CH₃ and P–H)", "note": "Its own record lists a doubt.", "r²SCAN+rVV10": 1.75, "HSE06-D3(BJ)": 1.84, "rev-vdW-DF2": 1.68, "RPBE": 1.7, "ωB97M-V": 2.02}], "agreement": {"margin": 0.03, "all methods but RPBE": {"on_each_member's_sign": {"agree": 9, "disagree": 0}, "on_each_pair's_order": {"agree": 30, "disagree": 0, "too_close_to_tell": 6}}, "all methods": {"on_each_member's_sign": {"agree": 9, "disagree": 0}, "on_each_pair's_order": {"agree": 30, "disagree": 0, "too_close_to_tell": 6}}, "HSE06-D3(BJ) against r²SCAN+rVV10": {"on_each_member's_sign": {"agree": 9, "disagree": 0}, "on_each_pair's_order": {"agree": 30, "disagree": 0, "too_close_to_tell": 6}, "mean_difference": 0.0911, "mean_absolute_difference_as_percent_of_the_mean_size": 6.1, "mean_absolute_difference_in_changes_between_members_as_percent_of_their_mean_size": 6.8}, "rev-vdW-DF2 against r²SCAN+rVV10": {"on_each_member's_sign": {"agree": 9, "disagree": 0}, "on_each_pair's_order": {"agree": 30, "disagree": 0, "too_close_to_tell": 6}, "mean_difference": -0.08, "mean_absolute_difference_as_percent_of_the_mean_size": 5.4, "mean_absolute_difference_in_changes_between_members_as_percent_of_their_mean_size": 7.8}, "ωB97M-V against r²SCAN+rVV10": {"on_each_member's_sign": {"agree": 9, "disagree": 0}, "on_each_pair's_order": {"agree": 30, "disagree": 0, "too_close_to_tell": 6}, "mean_difference": 0.292, "mean_absolute_difference_as_percent_of_the_mean_size": 19.6, "mean_absolute_difference_in_changes_between_members_as_percent_of_their_mean_size": 11.8}, "RPBE against r²SCAN+rVV10": {"on_each_member's_sign": {"agree": 9, "disagree": 0}, "on_each_pair's_order": {"agree": 30, "disagree": 0, "too_close_to_tell": 6}, "mean_difference": -0.0478, "mean_absolute_difference_as_percent_of_the_mean_size": 3.2, "mean_absolute_difference_in_changes_between_members_as_percent_of_their_mean_size": 9.6}}}, {"quantity": "the largest rise on the whole way from the reactants to the products, any desorption included, in eV", "methods_and_checks": ["Plane-wave PAW DFT on slabs in the DFT code, with no zero-point terms. A learned potential proposed the structures, r²SCAN+rVV10 converged them, and any other method is a single point on those. This sort of step missed our check against measurements. Against 6 measured barriers to the desorption of H₂ from Si, Ge and diamond, and of HCl and HBr from Ge, with zero-point terms added and the lowest of our mechanisms for each, r²SCAN+rVV10 was off by 0.33 eV on average (15% of their mean size), and too high in 4. On the same structures the error was 0.34 eV (15%) in HSE06-D3(BJ), 0.43 eV (19%) in rev-vdW-DF2, 0.49 eV (21%) in RPBE. Of 8 differences over 0.3 eV between those cases, r²SCAN+rVV10 had the right sign in 8, and was off by 0.63 eV (39%) on average. Most of the references rest on desorption peaks with an assumed prefactor, and are uncertain by about 15%. The largest misses, on diamond, are each for one mechanism. RPBE has no dispersion term, so can put a state that dispersion binds, as it does a large adsorbed molecule, far too high. The methods' agreement is therefore also counted without it."], "members": [{"member": "AlSb, at two bonded surface atoms (Al–CH₃ and Sb–H)", "r²SCAN+rVV10": 1.21, "HSE06-D3(BJ)": 1.31, "rev-vdW-DF2": 1.14, "RPBE": 1.17, "ωB97M-V": 1.53}, {"member": "Al₀.₅Ga₀.₅As, at two bonded surface atoms (Ga–CH₃ and As–H)", "note": "Its own record lists a doubt.", "r²SCAN+rVV10": 1.54, "HSE06-D3(BJ)": 1.61, "rev-vdW-DF2": 1.44, "RPBE": 1.47, "ωB97M-V": 1.81}, {"member": "GaAs, at two bonded surface atoms (Ga–CH₃ and As–H)", "note": "Its own record lists a doubt.", "r²SCAN+rVV10": 1.54, "HSE06-D3(BJ)": 1.62, "rev-vdW-DF2": 1.45, "RPBE": 1.48, "ωB97M-V": 1.81}, {"member": "GaSb, at two bonded surface atoms (Ga–CH₃ and Sb–H)", "r²SCAN+rVV10": 1.34, "HSE06-D3(BJ)": 1.43, "rev-vdW-DF2": 1.25, "RPBE": 1.29, "ωB97M-V": 1.63}, {"member": "InAs, at two bonded surface atoms (In–CH₃ and As–H)", "r²SCAN+rVV10": 1.5, "HSE06-D3(BJ)": 1.6, "rev-vdW-DF2": 1.42, "RPBE": 1.46, "ωB97M-V": 1.8}, {"member": "InP, at two bonded surface atoms (In–CH₃ and P–H)", "note": "Its own record lists a doubt.", "r²SCAN+rVV10": 1.76, "HSE06-D3(BJ)": 1.86, "rev-vdW-DF2": 1.71, "RPBE": 1.75, "ωB97M-V": 2.06}, {"member": "InSb, at two bonded surface atoms (In–CH₃ and Sb–H)", "r²SCAN+rVV10": 1.31, "HSE06-D3(BJ)": 1.42, "rev-vdW-DF2": 1.23, "RPBE": 1.27, "ωB97M-V": 1.64}, {"member": "In₀.₅Ga₀.₅As, at two bonded surface atoms (Ga–CH₃ and As–H)", "note": "Its own record lists a doubt.", "r²SCAN+rVV10": 1.49, "HSE06-D3(BJ)": 1.57, "rev-vdW-DF2": 1.4, "RPBE": 1.42, "ωB97M-V": 1.77}, {"member": "In₀.₅Ga₀.₅P, at two bonded surface atoms (Ga–CH₃ and P–H)", "note": "Its own record lists a doubt.", "r²SCAN+rVV10": 1.75, "HSE06-D3(BJ)": 1.84, "rev-vdW-DF2": 1.68, "RPBE": 1.7, "ωB97M-V": 2.02}], "agreement": {"margin": 0.03, "all methods but RPBE": {"on_each_member's_sign": {"agree": 9, "disagree": 0}, "on_each_pair's_order": {"agree": 30, "disagree": 0, "too_close_to_tell": 6}}, "all methods": {"on_each_member's_sign": {"agree": 9, "disagree": 0}, "on_each_pair's_order": {"agree": 30, "disagree": 0, "too_close_to_tell": 6}}, "HSE06-D3(BJ) against r²SCAN+rVV10": {"on_each_member's_sign": {"agree": 9, "disagree": 0}, "on_each_pair's_order": {"agree": 30, "disagree": 0, "too_close_to_tell": 6}, "mean_difference": 0.0911, "mean_absolute_difference_as_percent_of_the_mean_size": 6.1, "mean_absolute_difference_in_changes_between_members_as_percent_of_their_mean_size": 6.8}, "rev-vdW-DF2 against r²SCAN+rVV10": {"on_each_member's_sign": {"agree": 9, "disagree": 0}, "on_each_pair's_order": {"agree": 30, "disagree": 0, "too_close_to_tell": 6}, "mean_difference": -0.08, "mean_absolute_difference_as_percent_of_the_mean_size": 5.4, "mean_absolute_difference_in_changes_between_members_as_percent_of_their_mean_size": 7.8}, "ωB97M-V against r²SCAN+rVV10": {"on_each_member's_sign": {"agree": 9, "disagree": 0}, "on_each_pair's_order": {"agree": 30, "disagree": 0, "too_close_to_tell": 6}, "mean_difference": 0.292, "mean_absolute_difference_as_percent_of_the_mean_size": 19.6, "mean_absolute_difference_in_changes_between_members_as_percent_of_their_mean_size": 11.8}, "RPBE against r²SCAN+rVV10": {"on_each_member's_sign": {"agree": 9, "disagree": 0}, "on_each_pair's_order": {"agree": 30, "disagree": 0, "too_close_to_tell": 6}, "mean_difference": -0.0478, "mean_absolute_difference_as_percent_of_the_mean_size": 3.2, "mean_absolute_difference_in_changes_between_members_as_percent_of_their_mean_size": 9.6}}}, {"quantity": "the reaction energy, in eV", "methods_and_checks": ["Plane-wave PAW DFT on slabs in the DFT code, with no zero-point terms. A learned potential proposed the structures, r²SCAN+rVV10 converged them, and any other method is a single point on those. This sort of step missed our check against measurements. Against 6 measured barriers to the desorption of H₂ from Si, Ge and diamond, and of HCl and HBr from Ge, with zero-point terms added and the lowest of our mechanisms for each, r²SCAN+rVV10 was off by 0.33 eV on average (15% of their mean size), and too high in 4. On the same structures the error was 0.34 eV (15%) in HSE06-D3(BJ), 0.43 eV (19%) in rev-vdW-DF2, 0.49 eV (21%) in RPBE. Of 8 differences over 0.3 eV between those cases, r²SCAN+rVV10 had the right sign in 8, and was off by 0.63 eV (39%) on average. Most of the references rest on desorption peaks with an assumed prefactor, and are uncertain by about 15%. The largest misses, on diamond, are each for one mechanism. RPBE has no dispersion term, so can put a state that dispersion binds, as it does a large adsorbed molecule, far too high. The methods' agreement is therefore also counted without it."], "members": [{"member": "AlSb, at two bonded surface atoms (Al–CH₃ and Sb–H)", "r²SCAN+rVV10": -0.09, "HSE06-D3(BJ)": -0.02, "rev-vdW-DF2": -0.18, "RPBE": -0.54, "ωB97M-V": 0.01}, {"member": "Al₀.₅Ga₀.₅As, at two bonded surface atoms (Ga–CH₃ and As–H)", "note": "Its own record lists a doubt.", "r²SCAN+rVV10": -0.15, "HSE06-D3(BJ)": -0.1, "rev-vdW-DF2": -0.29, "RPBE": -0.7, "ωB97M-V": -0.1}, {"member": "GaAs, at two bonded surface atoms (Ga–CH₃ and As–H)", "note": "Its own record lists a doubt.", "r²SCAN+rVV10": -0.15, "HSE06-D3(BJ)": -0.09, "rev-vdW-DF2": -0.29, "RPBE": -0.69, "ωB97M-V": -0.09}, {"member": "GaSb, at two bonded surface atoms (Ga–CH₃ and Sb–H)", "r²SCAN+rVV10": -0.36, "HSE06-D3(BJ)": -0.28, "rev-vdW-DF2": -0.48, "RPBE": -0.85, "ωB97M-V": -0.26}, {"member": "InAs, at two bonded surface atoms (In–CH₃ and As–H)", "r²SCAN+rVV10": -0.44, "HSE06-D3(BJ)": -0.37, "rev-vdW-DF2": -0.53, "RPBE": -0.88, "ωB97M-V": -0.34}, {"member": "InP, at two bonded surface atoms (In–CH₃ and P–H)", "note": "Its own record lists a doubt.", "r²SCAN+rVV10": -0.09, "HSE06-D3(BJ)": -0.02, "rev-vdW-DF2": -0.16, "RPBE": -0.51, "ωB97M-V": -0.01}, {"member": "InSb, at two bonded surface atoms (In–CH₃ and Sb–H)", "r²SCAN+rVV10": -0.7, "HSE06-D3(BJ)": -0.63, "rev-vdW-DF2": -0.78, "RPBE": -1.1, "ωB97M-V": -0.57}, {"member": "In₀.₅Ga₀.₅As, at two bonded surface atoms (Ga–CH₃ and As–H)", "note": "Its own record lists a doubt.", "r²SCAN+rVV10": -0.22, "HSE06-D3(BJ)": -0.16, "rev-vdW-DF2": -0.35, "RPBE": -0.74, "ωB97M-V": -0.17}, {"member": "In₀.₅Ga₀.₅P, at two bonded surface atoms (Ga–CH₃ and P–H)", "note": "Its own record lists a doubt.", "r²SCAN+rVV10": 0.09, "HSE06-D3(BJ)": 0.15, "rev-vdW-DF2": -0.01, "RPBE": -0.42, "ωB97M-V": 0.12}], "agreement": {"margin": 0.03, "all methods but RPBE": {"on_each_member's_sign": {"agree": 6, "disagree": 0, "too_close_to_tell": 3}, "on_each_pair's_order": {"agree": 34, "disagree": 0, "too_close_to_tell": 2}}, "all methods": {"on_each_member's_sign": {"agree": 6, "disagree": 1, "too_close_to_tell": 2}, "on_each_pair's_order": {"agree": 33, "disagree": 0, "too_close_to_tell": 3}}, "HSE06-D3(BJ) against r²SCAN+rVV10": {"on_each_member's_sign": {"agree": 7, "disagree": 0, "too_close_to_tell": 2}, "on_each_pair's_order": {"agree": 34, "disagree": 0, "too_close_to_tell": 2}, "mean_difference": 0.0656, "mean_absolute_difference_as_percent_of_the_mean_size": 25.8, "mean_absolute_difference_in_changes_between_members_as_percent_of_their_mean_size": 3.7}, "rev-vdW-DF2 against r²SCAN+rVV10": {"on_each_member's_sign": {"agree": 8, "disagree": 0, "too_close_to_tell": 1}, "on_each_pair's_order": {"agree": 34, "disagree": 0, "too_close_to_tell": 2}, "mean_difference": -0.107, "mean_absolute_difference_as_percent_of_the_mean_size": 41.9, "mean_absolute_difference_in_changes_between_members_as_percent_of_their_mean_size": 11.8}, "ωB97M-V against r²SCAN+rVV10": {"on_each_member's_sign": {"agree": 7, "disagree": 0, "too_close_to_tell": 2}, "on_each_pair's_order": {"agree": 34, "disagree": 0, "too_close_to_tell": 2}, "mean_difference": 0.0778, "mean_absolute_difference_as_percent_of_the_mean_size": 30.6, "mean_absolute_difference_in_changes_between_members_as_percent_of_their_mean_size": 14.3}, "RPBE against r²SCAN+rVV10": {"on_each_member's_sign": {"agree": 8, "disagree": 1}, "on_each_pair's_order": {"agree": 33, "disagree": 0, "too_close_to_tell": 3}, "mean_difference": -0.48, "mean_absolute_difference_as_percent_of_the_mean_size": 188.6, "mean_absolute_difference_in_changes_between_members_as_percent_of_their_mean_size": 24.5}}}]}